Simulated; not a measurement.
{"formula": "KNa2Tl3Br6", "space_group": "C2/m", "property": "refractive index and optical absorption", "method": {"name": "r²SCAN+rVV10 by independent particles, moved to HSE06's gap, without excitons, local fields, phonons or spin–orbit coupling", "program": "dft", "known_error": "In our tests on 54 crystals with direct gaps over 1.2 eV, it missed the refractive index measured below the gap by 3% on average, while Abbe numbers were about a quarter too high, and absorption near the edge was often only half the measured."}, "notes": ["If p, d or f levels of Tl form a band edge, spin–orbit coupling mixes them, which can shrink the spread between polarisations.", "The onsets share the error of HSE06's gap. In our tests on ten halides of Tl or Pb, HSE06 without spin–orbit coupling missed the measured gap by 0.3 eV on average, either way.", "In our tests on five halides of Tl or Pb, HSE06's gap with the coupling was 0.4 to 1.0 eV narrower than the measured one.", "Coordinates of k are in the reciprocal axes of the conventional cell.", "The remaining notes are on the crystal's structure and ground state.", "Without spin–orbit coupling, the gap in r²SCAN+rVV10 of a halide of Tl or Pb is typically about 10% too narrow.", "With spin–orbit coupling a gap in r²SCAN+rVV10 is usually too narrow, so it needn't be nearer the real one than the gap without."], "caution": "Some of these results are doubtful; see the notes after them.", "structure": {"cell": {"a": 19.766, "b": 4.441, "c": 9.14, "beta": 105.37}, "sites": [["K", "2a", 0, 0, 0], ["Na", "4i", 0.3288, 0, 0.6634], ["Tl", "2c", 0, 0, 0.5], ["Tl", "4i", 0.3369, 0, 0.1747], ["Br", "4i", 0.1703, 0, 0.106], ["Br", "4i", 0.1743, 0, 0.5647], ["Br", "4i", 0.4838, 0, 0.7463]], "relaxed_in": "r²SCAN+rVV10", "starting_structure": "a calculated one from the Alexandria database"}, "values": {"refractive_index_at_long_wavelengths": 1.95, "electronic_permittivity": 3.78, "refractive_index_at_589_nm": 2.01, "refractive_index_at_589_nm_by_polarisation": {"at 50° from a": 1.99, "along b": 1.99, "at 34° from c": 2.05}, "birefringence_at_long_wavelengths": 0.046, "birefringence_at_589_nm": 0.055, "abbe_number": 20, "onset_of_direct_absorption_at_1_per_μm_eV": 4.04, "onset_above_band_gap_eV": 0.21, "onset_of_direct_absorption_at_10_per_μm_eV": 4.66, "direct_absorption_at_589_nm_per_μm": 0, "efficiency_of_an_ideal_solar_cell_0.5_μm_thick_by_direct_absorption_percent": 0.0}, "ground_state": {"method": "r²SCAN+rVV10", "program": "dft", "energy_above_hull_meV_per_atom": 32, "magnetic_order": "none"}, "notes_on_the_results": {"notes": ["Every transition is moved up by 0.45 eV, which makes the least direct gap 3.91 eV, as in HSE06. The band gap in HSE06 is 3.83 eV, and without phonons nothing is absorbed between the two.", "The transition across r²SCAN+rVV10's least direct gap, at the zone-boundary point k = (1, 0, −0.5), is allowed: its Kane energy 2|p|²/m is 2.03 eV, as a mean over polarisations.", "Some polarisation reaches 1 per μm at 3.93 eV, and at 4.43 eV all of them do, a spread of 0.50 eV. The first polarisation lies at 35° from c and the last along b, 90° apart.", "Up to 11 eV, the mean ε₂, smoothed by 0.1 eV, has peaks of 6.7 at 6.0 eV, 6.6 at 6.7 eV and 3.6 at 8.8 eV.", "Spin–orbit coupling, which is left out, narrows the least direct gap by 0.21 eV, and may move the onsets by as much."]}, "run_times": {"this_property": ["HSE06 single point with band energies (12 atoms, 15 k-points, bands at 5 k-points): 16 s on 16 vCPUs (Intel Xeon).", "r²SCAN+rVV10 single point with independent-particle optics (12 atoms, 60 k-points, 122 bands, k·p interpolation between the k-points): 2.2 min on 4 vCPUs (Intel Xeon).", "r²SCAN+rVV10 single point with independent-particle optics (12 atoms, 60 k-points, 1 k-point for the optics, 28 empty bands): 72 s on 4 vCPUs (Intel Xeon).", "Together these used 18 vCPU-minutes."]}}